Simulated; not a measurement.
{"formula": "Ca2Ni", "space_group": "C2/m", "property": "optical response and colour of a metal", "method": {"name": "r²SCAN+rVV10", "program": "dft", "known_error": "In our tests on 21 metals, its reflectance near 633 nm missed the measured one by 4 percentage points in the median, but by 19 to 28 in copper, TiN and AuAl₂, and in an earlier test by 38 in VN."}, "notes": ["The spectrum is that of independent particles, without local fields or spin–orbit coupling. The free electrons' damping isn't calculated, but taken as 0.1 eV. The transitions between bands are smeared by 0.1 eV, and their lifetimes, which would smooth peaks and dips, are left out.", "A reflectance is a flat surface's at normal incidence, and the colour is that of its mirror reflection in daylight. They and ε are means over polarisations. The film is free-standing and has that mean ε, and the sunlight is AM1.5G. The sphere is far smaller than the wavelength, and a value for a range is a mean over photon energy.", "Local fields would change ε most for light polarised perpendicular to its layers.", "The lowest plasmon is taken as the first energy at which ε₁ rises through zero with an ε₂ under 2, or under 5 if that zero is sharp. The strongest peak of energy loss can lie far higher. Over 8 eV ε₁ often grazes zero, so the plasmon can be many eV wide, and another zero could have counted. Its energy hasn't been tested against measurement."], "structure": {"cell": {"a": 12.454, "b": 3.956, "c": 8.458, "beta": 127.92}, "sites": [["Ca", "4i", 0.0749, 0, 0.3741], ["Ca", "4i", 0.3139, 0, 0.9059], ["Ni", "4i", 0.395, 0, 0.343]], "relaxed_in": "r²SCAN+rVV10", "starting_structure": "a calculated one from the Alexandria database"}, "values": {"unscreened_plasma_energy_of_free_electrons_eV": 2.97, "least_unscreened_plasma_energy_over_polarisations_eV": 2.67, "polarisation_of_plasmon_and_onset": "in the direction in which the crystal conducts best", "lowest_plasmon_eV": 9.53, "interband_onset_eV": null, "reflectance_percent": {"450 nm": 57, "550 nm": 57, "633 nm": 58, "650 nm": 58}, "permittivity_at_633_nm": {"ε1": -5.7, "ε2": 13}, "interband_ε2": {"0.5 eV": 58, "0.75 eV": 37, "1 eV": 28, "1.25 eV": 22, "1.5 eV": 17, "2 eV": 12, "3 eV": 6.0, "5 eV": 2.0}, "plasmonic_quality_−ε1/ε2_at_633_nm": 0.44, "colour_CIELAB": {"L*": 80, "a*": -1, "b*": 0, "C*": 1}, "sunlight_absorbed_by_an_opaque_piece_percent": 39, "daylight_through_a_10_nm_film_percent": 35, "width_of_hyperbolic_range_eV": 0.0, "absorption_of_a_small_sphere_in_water_um2_per_um3": {"400 to 700 nm": 30, "700 to 1350 nm": 6.9}, "mean_interband_ε2_from_800_to_2500_nm": 31}, "ground_state": {"method": "r²SCAN+rVV10", "program": "dft", "energy_above_hull_meV_per_atom": 52, "magnetic_order": "none"}, "notes_on_the_results": {"notes": ["The free electrons' plasma energy is 2.97 eV (3.3 nearly perpendicular to the bc plane, 2.9 at 9° from c and 2.7 along b). The plasmon is given for light polarised in the direction in which the crystal conducts best. With the transitions between bands, the lowest plasmon lies at 9.53 eV, where that polarisation's ε₁ rises through zero and ε₂, with the free electrons' part, is 0.58.", "Up to 8 eV, the mean ε₂ of the transitions between bands has a local peak of 2.4 at 6.2 eV. For light polarised in the direction in which the crystal conducts best, the ε₂ of the transitions between bands is already over 1 at 0.3 eV, the lowest energy that is looked at, so no onset is given. A clear window, in which it stays under 1 just above the plasmon, is looked for only where the plasmon lies under 5 eV.", "Between 0.5 and 5 eV, a small sphere of it in water absorbs with its most prominent peak at 4.28 eV, where its cross-section for each volume is 133 μm² per μm³ and ε is −2.6 + 2.4i for the polarisation that absorbs most. The sphere's plasmon needs ε₁ near −3.5 and a small ε₂.", "From 5.57 eV to 6.13 eV, ε₁ is negative for one polarisation and positive for another, and that is the widest of several such stretches. But to count as hyperbolic it has to be larger in size than ε₂ in both, and no such range is 0.05 eV wide. Within that stretch it comes nearest at 5.76 eV, where ε is −0.64 + 1.8i nearly perpendicular to the ab plane and 0.29 + 2.2i at 6° from a.", "The remaining notes are on the crystal's structure and ground state.", "Another structure of this formula, one from OQMD in space group Pnma, lies 43 meV per atom below the crystal."]}, "run_times": {"this_property": ["r²SCAN+rVV10 single point with independent-particle optics (6 atoms, 375 k-points, 115 bands, k·p interpolation between the k-points): 2.1 min on 4 vCPUs (Intel Xeon)."]}}